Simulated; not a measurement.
{"formula": "Ca3CoNb2O9", "space_group": "P2_1/c", "property": "relaxed structure and formation energy", "method": {"name": "r²SCAN+U (U = 2.3 eV on Co)", "program": "dft", "known_error": "On oxides and halides with a U in our tests, it missed measured formation enthalpies by 0.03 eV per atom and volumes by 1% on average. Its competing phases and elements may have used any of our builds. Put on one zero, their energies agreed within 0.13 meV per atom in nine of ten, but about one magnetic run in fifty ended in another state."}, "notes": ["A learned potential took the relaxation's first steps, and DFT finished it. No distortion of lower symmetry was looked for, except any that an order of spins or orbitals brings, so the crystal may be unstable against one.", "The hull is built from a list of measured and predicted phases of these elements, in the same method. Most of those were relaxed by a learned potential and then loosely by DFT, which in a few left the potential's cell as it was.", "The energies of the metals with a U, and of O₂, F₂ and Cl₂, each have a shift that is fitted to measured formation enthalpies.", "A label such as Ca1 counts that element's sites, in the structure's order.", "The formation energy is relative to fcc Ca, Co's fitted energy, bcc Nb and O₂'s fitted energy.", "Our list of phases has no other structure of this formula, so none was compared.", "In our tests on oxides, the gap in r²SCAN with a U missed measured ones by 0.5 eV on average, and was about as often too wide as too narrow.", "r²SCAN+U can choose the wrong magnetic order, or give one to a crystal that really has none."], "caution": "Some of these results are doubtful; see the notes after them.", "values": {"formation_energy_eV_per_atom": -3.059, "energy_above_hull_meV_per_atom": 0, "band_gap_eV": 2.91, "gap_is_direct": false, "least_direct_gap_eV": 2.99, "density_g_per_cm3": 4.71, "volume_Å3_per_atom": 11.96, "magnetic_order": "antiferromagnetic", "kind_of_order_is_decided_in_this_method": true, "net_moment_μB_per_formula_unit": 0.0, "dimensions_of_bonding": 3, "is_polar": false, "nearest_neighbours_Å": {"Nb–O": 1.91, "Co–O": 2.09, "Ca–O": 2.33}, "neighbours": {"Ca1, Ca2 and Ca3": "8 O at 2.33 to 2.87 Å [1 more O at 3.20 to 3.21 Å]", "Co1 and Co2": "6 O at 2.09 to 2.12 Å [CoO₆ octahedron, angles 87 to 93°]", "Nb1 and Nb2": "6 O at 1.91 to 2.11 Å [NbO₆ octahedron, uneven bonds, angles 85 to 95°]", "O1 and O9": "2 Nb at 2.05 to 2.11 Å (151 to 153° apart) and 3 Ca at 2.36 to 2.78 Å", "O2 and O8": "1 Nb at 1.92 Å, 1 Co at 2.09 to 2.10 Å and 2 Ca at 2.33 to 2.42 Å", "O3, O4 and O6": "1 Nb at 1.92 to 1.93 Å, 1 Co at 2.09 to 2.12 Å and 3 Ca at 2.34 to 2.75 Å", "O5": "2 Nb at 2.07 Å (149° apart) and 2 Ca at 2.33 and 2.41 Å", "O7": "1 Nb at 1.91 Å, 1 Co at 2.11 Å and 3 Ca (1 at 2.35, 1 at 2.53 and 1 at 2.87 Å)"}, "shortest_distances_of_other_pairs_Å": {"Ca–Co": 3.13, "Ca–Nb": 3.14, "Ca–Ca": 3.78, "Co–Nb": 3.83, "Nb–Nb": 3.98}, "lowest_mixture_of_other_formulas": [{"formula": "Ca4Nb2O9", "space_group": "P2_1/c", "share_of_atoms": 0.5, "formation_energy_eV_per_atom": -3.332, "structure_is_from": "the Materials Project"}, {"formula": "Ca2Nb2O7", "space_group": "P2_1", "share_of_atoms": 0.367, "formation_energy_eV_per_atom": -3.294, "structure_is_from": "the Materials Project"}, {"formula": "CoO", "space_group": "P6_3mc", "share_of_atoms": 0.133, "formation_energy_eV_per_atom": -1.233, "structure_is_from": "the Materials Project"}], "energy_above_that_mixture_meV_per_atom": -20}, "structure": {"cell": {"a": 9.61, "b": 5.442, "c": 16.605, "beta": 124.26}, "sites": [["Ca", "4e", 0.0484, 0.0154, 0.3998], ["Ca", "4e", 0.2858, 0.5068, 0.772], ["Ca", "4e", 0.3774, 0.0187, 0.0676], ["Co", "2a", 0, 0, 0], ["Co", "2d", 0.5, 0, 0.5], ["Nb", "4e", 0.1754, 0.5039, 0.3393], ["Nb", "4e", 0.3277, 0.5109, 0.1603], ["O", "4e", 0.045, 0.7049, 0.7492], ["O", "4e", 0.1077, 0.5966, 0.4241], ["O", "4e", 0.16, 0.1891, 0.5537], ["O", "4e", 0.188, 0.7019, 0.6196], ["O", "4e", 0.2291, 0.0898, 0.7387], ["O", "4e", 0.2788, 0.2053, 0.4116], ["O", "4e", 0.3782, 0.6922, 0.4093], ["O", "4e", 0.4356, 0.6006, 0.0963], ["O", "4e", 0.4853, 0.2088, 0.2193]], "relaxed_in": "r²SCAN+U (U = 2.3 eV on Co)", "before_relaxation": {"source": "a calculated one from the Materials Project", "space_group": "P2_1/c", "cell": {"a": 9.726, "b": 5.5, "c": 16.805, "beta": 124.29}, "sites": [["Ca", "4e", 0.0489, 0.0142, 0.3997], ["Ca", "4e", 0.287, 0.5078, 0.7727], ["Ca", "4e", 0.3774, 0.0183, 0.0681], ["Co", "2a", 0, 0, 0], ["Co", "2d", 0.5, 0, 0.5], ["Nb", "4e", 0.1758, 0.5032, 0.3396], ["Nb", "4e", 0.3268, 0.5104, 0.1599], ["O", "4e", 0.046, 0.7054, 0.7491], ["O", "4e", 0.1085, 0.597, 0.425], ["O", "4e", 0.1586, 0.1902, 0.5527], ["O", "4e", 0.1871, 0.7003, 0.6196], ["O", "4e", 0.228, 0.0932, 0.7381], ["O", "4e", 0.2792, 0.202, 0.4119], ["O", "4e", 0.3798, 0.6915, 0.4096], ["O", "4e", 0.435, 0.6012, 0.0955], ["O", "4e", 0.4857, 0.208, 0.219]]}}, "notes_on_the_results": {"notes": ["Through its 8 O, Ca1 shares faces with 2 Nb, edges with 4 Ca, 2 Co and 2 Nb, and corners with 6 Ca, 1 Co and 1 Nb. Through its 8 O, Ca2 shares faces with 1 Co and 1 Nb, edges with 4 Ca and 4 Nb, and corners with 6 Ca, 1 Co and 1 Nb. Through its 8 O, Ca3 shares faces with 1 Co and 1 Nb, edges with 4 Ca, 2 Co and 2 Nb, and corners with 6 Ca and 2 Nb. Through its 6 O, each Co shares faces with 2 Ca, edges with 4 Ca, and corners with 2 Ca and 6 Nb. Through its 6 O, each Nb shares faces with 2 Ca, edges with 4 Ca, and corners with 2 Ca, 3 Co and 3 Nb (Nb–O–Nb 149 to 153°).", "The CoO in the mixture lies 4 meV per atom below its usual form, which is in space group Fm-3m (COD 1533087).", "The relaxed crystal is itself among the listed phases, one from the Materials Project, and the Materials Project or the COD lists a sample in its space group.", "Occupations of the d shells' natural orbitals, out of 1 for each spin, with U = 2.3 eV on Co: Co1, majority 1.00 × 2, 0.99 × 3 and minority 0.99, 0.98, 0.12, 0.11, 0.04; Co2, majority 1.00 × 2, 0.99 × 3 and minority 0.99, 0.98, 0.12, 0.11, 0.04.", "The electrons with a U may settle in several states, and this is the lowest that a search found in this cell.", "The band gap is indirect, from the zone-boundary point k = (0.5, 0.5, −0.5) to Γ. The least direct gap lies at Γ. Here k is in the reciprocal axes of the conventional cell."]}, "run_times": {"relaxation_and_ground_state": ["The learned potential PET-OMat, first guess at the structure, which DFT may not use (60 atoms): 12 s on 4 vCPUs (AMD EPYC).", "r²SCAN+U single point, 27 runs: from 16 s (60 atoms, 16 k-points, light settings) to 2.6 min (120 atoms, 15 k-points, spin-polarised, light settings) on 16 vCPUs (AMD EPYC), summing to 35 min.", "r²SCAN+U search for the lowest filling of the orbitals, 2 runs (60 atoms, 4 k-points, spin-polarised, light settings): 47 s to 5.0 min each on 16 vCPUs (AMD EPYC).", "r²SCAN+U relaxation (60 atoms, 16 k-points, spin-polarised, 5 steps): 61 s on 16 vCPUs (AMD EPYC).", "r²SCAN+U single point with band energies, 5 runs (60 atoms, 60 k-points, spin-polarised): from 1.9 min (bands at 10 k-points) to 3.6 min (bands at 63 k-points) on 16 vCPUs (AMD EPYC), summing to 12 min.", "Together these used 14 vCPU-hours."]}}